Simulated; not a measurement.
{"formula": "Ca3USc2P6", "space_group": "C2/m", "property": "Bader charges", "method": {"name": "r²SCAN, with Bader's analysis of the density", "program": "our DFT code", "known_error": "In our tests on over 100 crystals, our DFT code's and VASP's mean charges of an element differed by 0.01 e in the median, and by about 0.3 e at most, in perchlorates, where our DFT code's match a calculation with all the electrons."}, "notes": ["A Bader charge is not an oxidation state: in a salt it's usually smaller, and in an alloy it also counts how the atoms share the space.", "Our own script averages the atoms' charges, and gives any maximum of the density on a bond between two like atoms of a non-metal or metalloid to those atoms.", "The values leave out spin–orbit coupling.", "The remaining notes are on the crystal's structure and ground state.", "With spin–orbit coupling a gap in r²SCAN is usually too narrow, so it needn't be nearer the real one than the gap without."], "values": {"mean_charges_e": {"Ca": 1.44, "U": 1.82, "Sc": 1.74, "P": -1.6}, "mean_basin_volumes_Å3": {"Ca": 13.6, "U": 18.8, "Sc": 11.0, "P": 30.4}}, "structure": {"cell": {"a": 6.801, "b": 11.773, "c": 6.976, "beta": 108.91}, "sites": [["Ca", "2a", 0, 0, 0], ["Ca", "4g", 0, 0.3317, 0], ["U", "2d", 0, 0.5, 0.5], ["Sc", "4h", 0, 0.1664, 0.5], ["P", "4i", 0.246, 0, 0.7204], ["P", "8j", 0.2378, 0.336, 0.7218]], "relaxed_in": "r²SCAN", "starting_structure": "a calculated one from the Alexandria database"}, "ground_state": {"method": "r²SCAN", "program": "our DFT code", "energy_above_hull_meV_per_atom": 32, "magnetic_order": "none"}, "notes_on_the_results": {"notes": ["The remaining notes are on the crystal's structure and ground state.", "At its size, the gap in r²SCAN is typically 20 to 40% too narrow, by our tests, and can be under half the real one."]}, "run_times": {"this_property": ["Our DFT code, r²SCAN single point with Bader charges (12 atoms, 160 k-points): 59 s on 4 vCPUs (Intel Xeon)."]}}